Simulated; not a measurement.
{"title": "H* + H* → H₂(g), at neighbouring atoms of two dimers in one row (Ge–H and Si–H) on Ge(001)-2×1", "sort": "recombinative desorption", "process": "epitaxy on Ge from the vapour, or its doping, pretreatment or contamination", "equation": "H* + H* → H₂(g)", "surface": "Ge(001)-2×1: rows of dimers, eight to a cell. It is clean but for the reacting site. The site is neighbouring atoms of two dimers in one row (Ge and Si), which each bear H. In the equation, * marks a group on the surface.", "series": [{"series": "recombinative desorption, as the site's atoms change (reaction: H* + H* → H₂(g); crystal: Ge; face: (001)-2×1; cover of the other sites: none; site: neighbouring atoms of two dimers in one row)", "what_changes": "the site's atoms", "here": "at neighbouring atoms of two dimers in one row (Ge–H and Si–H)"}, {"series": "recombinative desorption, as the site changes (reaction: H* + H* → H₂(g); crystal: Ge; face: (001)-2×1; cover of the other sites: none; site's atoms: Ge and Si)", "what_changes": "the site", "here": "at neighbouring atoms of two dimers in one row (Ge–H and Si–H)"}, {"series": "recombinative desorption, as the reaction changes (crystal: Ge; face: (001)-2×1; cover of the other sites: none; site: neighbouring atoms of two dimers in one row; site's atoms: Ge and Si)", "what_changes": "the reaction", "here": "H* + H* → H₂(g), at neighbouring atoms of two dimers in one row (Ge–H and Si–H)"}, {"series": "recombinative desorption, as the cover of the other sites changes (reaction: H* + H* → H₂(g); crystal: Ge; face: (001)-2×1; at neighbouring atoms of two dimers in one row (Ge–H and Si–H))", "what_changes": "the cover of the other sites", "here": "none"}], "method": {"slab": "The slab has 7 atomic layers, and was built at the bulk's r²SCAN+rVV10 lattice constants. Its lowest two layers are held, as is the underside's ending of H. The top's reconstruction and cover were chosen, and weren't tested against others. For this record DFT relaxed all but the 64 held atoms of the slab's 146 (Ge₁₁₁SiH₃₄), in a periodic cell of 16.00 by 16.00 Å at 90° (2.56 nm²) that is 25 Å high.", "dft": "Plane-wave PAW DFT in our DFT code, with a cutoff of 510 eV (around which the plane waves fade out), the single k-point (0.25, 0.25), Gaussian smearing of 0.02 eV and a dipole correction. Each gas is one molecule in a box, at the same cutoff. Structures were converged on r²SCAN+rVV10's own forces, to 0.03 eV/Å unless a doubt says otherwise, by our optimiser, in which a learned potential only chooses the next point. Each energy is then a single point with a search for lower electronic states, magnetic ones included. The values in HSE06-D3(BJ), rev-vdW-DF2 and RPBE are such single points on r²SCAN+rVV10's structures, and not those methods' own minima or saddles. RPBE has no dispersion term, so can put a state that dispersion binds, as it does a large adsorbed molecule, far too high.", "search": "Paths were searched with the potential PET-MAD (PET-MAD-S 1.6, learned from r²SCAN without spin), with D3(BJ) added. From 1 choice of reacting atoms it relaxed 95 poses with the bonds half made, tried to climb from 1 of them to saddles, and drove the bonds from 10 other starts, and found 11 paths, repeats included. One of the lowest paths was then tried in DFT. Each saddle has a negative curvature in DFT, and was followed down on both sides. A lower path, or another reaction altogether, may exist.", "zero_point_terms": "They are harmonic, from the vibrations of 9 atoms at and around the reacting bonds, with all the others held. Each is for r²SCAN+rVV10's own states, and needn't suit a method whose value is between others."}, "known_errors": ["This sort of step missed our check against measurements. Against 6 measured barriers to the desorption of H₂ from Si, Ge and diamond, and of HCl and HBr from Ge, with zero-point terms added and the lowest of our mechanisms for each, r²SCAN+rVV10 was off by 0.33 eV on average (15% of their mean size), and too high in 4. On the same structures the error was 0.34 eV (15%) in HSE06-D3(BJ), 0.43 eV (19%) in rev-vdW-DF2, 0.49 eV (21%) in RPBE. Of 8 differences over 0.3 eV between those cases, r²SCAN+rVV10 had the right sign in 8, and was off by 0.63 eV (39%) on average. Most of the references rest on desorption peaks with an assumed prefactor, and are uncertain by about 15%. The largest misses, on diamond, are each for one mechanism. ", "In 94 random steps of this kind, a second search with two to four times the tries found a path more than 0.1 eV lower, or one with no barrier, in 6, where barriers averaged 1.0 eV. Six slower ones hadn't ended, and neither search can find a mechanism that wasn't among its routes.", "On our structures, mostly of non-metals, VASP's single points repeated 133 of r²SCAN+rVV10's barriers to 0.008 eV on average (1% of their mean size), and 159 reaction energies to 0.012 eV (1%). A finer k-mesh moved such values by under 0.01 eV on average (under 1%), and by 0.17 eV at most.", "Energies are electronic ones, extrapolated to no smearing, with no zero-point, thermal or entropy terms and no spin–orbit coupling. They hold for this slab and coverage, and the slab's size wasn't varied for this case."], "doubts": ["Some of these results are doubtful; see the notes after them."], "reacting_bonds": {"site_and_mechanism": "the two groups join and leave", "bonds_to_form": ["H145–H146"], "bonds_to_break": ["Ge11–H145", "Si15–H146"]}, "outcome": "One saddle was found on the path.", "values": [{"quantity": "barrier", "definition": "The energy of the saddle less that of the surface before the step.", "eV": {"r²SCAN+rVV10": 1.8, "HSE06-D3(BJ)": 1.81, "rev-vdW-DF2": 1.53, "RPBE": 1.56}, "agreement": "The slab's 3 methods with dispersion span 0.28 eV, or 16% of r²SCAN+rVV10's value.", "zero_point_term_to_add_eV": {"r²SCAN+rVV10": -0.11}}, {"quantity": "reverse barrier", "definition": "The energy of the saddle less that of the path's end.", "eV": {"r²SCAN+rVV10": 0.37, "HSE06-D3(BJ)": 0.48, "rev-vdW-DF2": 0.43, "RPBE": 0.52}, "agreement": "The slab's 3 methods with dispersion span 0.11 eV, or 30% of r²SCAN+rVV10's value.", "zero_point_term_to_add_eV": {"r²SCAN+rVV10": -0.02}}, {"quantity": "reaction energy", "definition": "The energy of the products apart less that of the surface before the step. It's negative where the step releases energy. The surface after is the lowest of 3 relaxed forms.", "eV": {"r²SCAN+rVV10": 1.38, "HSE06-D3(BJ)": 1.3, "rev-vdW-DF2": 1.01, "RPBE": 0.86}, "agreement": "The slab's 3 methods with dispersion agree on the sign, and span 0.37 eV, or 27% of r²SCAN+rVV10's value. RPBE, without dispersion, has the same sign as r²SCAN+rVV10.", "zero_point_term_to_add_eV": {"r²SCAN+rVV10": -0.14}}, {"quantity": "reaction energy before anything leaves", "definition": "The energy of the path's end less that of the surface before the step.", "eV": {"r²SCAN+rVV10": 1.44, "HSE06-D3(BJ)": 1.33, "rev-vdW-DF2": 1.1, "RPBE": 1.03}, "agreement": "The slab's 3 methods with dispersion agree on the sign, and span 0.34 eV, or 24% of r²SCAN+rVV10's value. RPBE, without dispersion, has the same sign as r²SCAN+rVV10.", "zero_point_term_to_add_eV": {"r²SCAN+rVV10": -0.09}}, {"quantity": "desorption energy of what leaves", "definition": "The energy of the products apart less that of the path's end. It includes the surface's relaxation afterwards, and no barrier to it was searched for.", "eV": {"r²SCAN+rVV10": -0.06, "HSE06-D3(BJ)": -0.03, "rev-vdW-DF2": -0.09, "RPBE": -0.18}, "agreement": "The slab's 3 methods with dispersion agree on the sign, and span 0.06 eV. RPBE, without dispersion, has the same sign as r²SCAN+rVV10.", "zero_point_term_to_add_eV": {"r²SCAN+rVV10": -0.05}}], "rate_constants": {"about": "log₁₀ of rates in s⁻¹ over one saddle at one site, by harmonic transition-state theory. Each takes its method's energies, and r²SCAN+rVV10's quantum vibrations of the atoms that the zero-point terms cover, with those under 50 cm⁻¹ raised to that. The spread is that of the methods with dispersion. It isn't the whole error, since tunnelling, other paths, anharmonic motion and the other atoms' entropy are left out. None is given where a barrier is too low for the theory, or from a molecule that the method binds by under 3kT. They haven't been checked against measurements, and aren't rates of growth or etching.", "tables": [{"of": "From the surface before the step over the saddle.", "rates": [{"celsius": 300, "log10_per_second": {"r²SCAN+rVV10": -1.8, "HSE06-D3(BJ)": -1.9, "rev-vdW-DF2": 0.6, "RPBE": 0.4}, "spread_in_decades": 2.5}, {"celsius": 400, "log10_per_second": {"r²SCAN+rVV10": 0.4, "HSE06-D3(BJ)": 0.4, "rev-vdW-DF2": 2.5, "RPBE": 2.3}, "spread_in_decades": 2.1}, {"celsius": 500, "log10_per_second": {"r²SCAN+rVV10": 2.1, "HSE06-D3(BJ)": 2.0, "rev-vdW-DF2": 3.9, "RPBE": 3.7}, "spread_in_decades": 1.9}]}]}, "notes": ["HSE06-D3(BJ)'s values are less sure, since the program warned of the saddle (dispersion reference change)."], "states": {"about": "All of these are r²SCAN+rVV10's, unless a key names another method. An atom's number is its place in the cell, and a bonded neighbour is any atom within about 1.3 times the sum of the covalent radii, which at a saddle can be a mere contact. Energies count from the surface before the step, with any arriving gas far away. An imaginary wavenumber is from DFT's curvature along a direction that the optimiser's model gave, so its size is a lower limit. Stiff vibrations are the harmonic ones above 1300 cm⁻¹, of the atoms around the reacting bonds alone. Bader's charges are left out where their basins were doubtful, and on a slab with covalent bonds between like atoms, where their signs can mislead. Löwdin's are on another scale, and are too positive by the electrons that their orbitals miss, as their mean shows. A slab's gap and edges are those of the whole thin slab at its k-points, surface states and underside included, so they aren't the material's own. Those points omit Γ, so they can overstate even the slab's gap, and serve only to compare states. Where a molecule has no bound empty level, its LUMO is a state of its box. The dipole is the whole cell's, and is positive where its positive end is on top.", "in_order": [{"state": "the surface before the step", "is": "a minimum", "energy_eV": 0.0, "lengths_Å": {"H145–H146": 4.03, "Ge11–H145": 1.54, "Si15–H146": 1.49}, "stiff_vibrations_per_cm": [2024, 2160], "bonded_neighbours_Å": {"Ge11": "H145 1.54, Ge27 2.46, Ge23 2.47, Ge12 2.58", "Si15": "H146 1.49, Ge31 2.40, Ge27 2.41, Ge16 2.45", "H145": "Ge11 1.54", "H146": "Si15 1.49"}, "loewdin_charges_e": {"Ge11": 0.07, "Si15": 0.23, "H145": -0.03, "H146": -0.04, "mean of all atoms": 0.03}, "gap_eV": {"r²SCAN+rVV10": 0.73, "HSE06-D3(BJ)": 1.06}, "band_edges_from_the_vacuum_eV": {"r²SCAN+rVV10": {"highest_filled": -5.13, "lowest_empty": -4.4}, "HSE06-D3(BJ)": {"highest_filled": -5.22, "lowest_empty": -4.16}}, "dipole_e_Å": -0.1}, {"state": "the path's start", "is": "a minimum", "energy_eV": 0.0, "lengths_Å": {"H145–H146": 4.0, "Ge11–H145": 1.55, "Si15–H146": 1.49}}, {"state": "the saddle", "is": "a saddle", "energy_eV": 1.8, "lengths_Å": {"H145–H146": 0.96, "Ge11–H145": 1.91, "Si15–H146": 1.89}, "angles_deg": {"Ge11–H145–H146": 131, "Si15–H146–H145": 137}, "imaginary_wavenumber_per_cm": 536, "stiff_vibrations_per_cm": [1345], "bonded_neighbours_Å": {"Ge11": "H145 1.91, Ge27 2.44, Ge23 2.53, Ge12 2.59", "Si15": "H146 1.89, Ge27 2.38, Ge16 2.43, Ge31 2.46", "H145": "H146 0.96, Ge11 1.91", "H146": "H145 0.96, Si15 1.89"}, "loewdin_charges_e": {"Ge11": 0.09, "Si15": 0.05, "H145": -0.01, "H146": 0.03, "mean of all atoms": 0.03}, "gap_eV": {"r²SCAN+rVV10": 0.75, "HSE06-D3(BJ)": 1.1}, "dipole_e_Å": -0.1}, {"state": "the path's end", "is": "a minimum", "energy_eV": 1.44, "lengths_Å": {"H145–H146": 0.75, "Ge11–H145": 2.97, "Si15–H146": 3.99}, "stiff_vibrations_per_cm": [4355], "bonded_neighbours_Å": {"Ge11": "Ge23 2.45, Ge27 2.45, Ge12 2.54", "Si15": "Ge16 2.41, Ge27 2.44, Ge31 2.44", "H145": "H146 0.75", "H146": "H145 0.75"}, "loewdin_charges_e": {"Ge11": 0.21, "Si15": -0.07, "H145": 0.05, "H146": 0.04, "mean of all atoms": 0.03}, "gap_eV": {"r²SCAN+rVV10": 0.71, "HSE06-D3(BJ)": 1.06}, "dipole_e_Å": -0.1}, {"state": "the surface after the step", "is": "a minimum", "bonded_neighbours_Å": {"Ge11": "Ge12 2.53, Ge23 2.53, Ge27 2.54", "Si15": "Ge27 2.38, Ge31 2.38, Ge16 2.46"}, "loewdin_charges_e": {"Ge11": -0.08, "Si15": 0.27, "mean of all atoms": 0.03}, "gap_eV": {"r²SCAN+rVV10": 0.7, "HSE06-D3(BJ)": 1.05}, "band_edges_from_the_vacuum_eV": {"r²SCAN+rVV10": {"highest_filled": -5.14, "lowest_empty": -4.44}, "HSE06-D3(BJ)": {"highest_filled": -5.23, "lowest_empty": -4.18}}, "dipole_e_Å": -0.11}, {"state": "the leaving gas", "is": "a molecule of H₂", "lengths_Å": {"H145–H146": 0.74}, "stiff_vibrations_per_cm": [4428], "bonded_neighbours_Å": {"H145": "H146 0.74", "H146": "H145 0.74"}, "loewdin_charges_e": {"H145": 0.04, "H146": 0.04, "mean of all atoms": 0.04}, "homo_lumo_gap_eV": {"r²SCAN+rVV10": 10.91, "HSE06-D3(BJ)": 11.49}}]}, "structures": {"about": "Positions in Å of the reacting groups and the atoms that hold them, with the vacuum along +z. The slab is periodic in its plane, so two bonded atoms may be printed a cell apart. The minima and saddles are r²SCAN+rVV10's.", "the path's start": "Ge11 8.81 7.99 15.37; Ge12 11.35 8.00 15.78; Si15 8.74 11.99 15.22; Ge16 11.17 11.98 14.87; Ge23 8.12 5.96 14.15; Ge27 8.09 9.96 14.10; Ge31 8.06 13.98 14.06; H145 8.09 8.04 16.74; H146 8.42 12.03 16.67", "the saddle": "Ge11 8.88 8.18 15.26; Ge12 11.41 8.03 15.78; Si15 8.70 11.80 15.33; Ge16 11.08 11.94 14.85; Ge23 8.09 5.99 14.26; Ge27 8.12 10.02 13.85; Ge31 8.05 13.88 14.19; H145 8.49 9.46 16.62; H146 8.50 10.42 16.61", "the path's end": "Ge11 8.98 8.00 14.94; Ge12 11.39 7.99 15.77; Si15 8.68 11.99 15.57; Ge16 10.98 12.00 14.87; Ge23 8.09 5.87 14.12; Ge27 8.10 10.13 14.10; Ge31 8.10 13.87 14.12; H145 7.70 7.89 17.61; H146 7.71 8.62 17.48"}, "notes_on_the_results": {"doubts": ["The products apart lie below the path's end, so the surface or the molecule has rearranged, and the desorption energy is no plain binding energy."]}, "run_times": ["relaxations with the learned potential PET-MAD and D3(BJ) (146 atoms): 49 s on 8 vCPUs (AMD EPYC).", "r²SCAN+rVV10 relaxation in our DFT code, with the learned potential PET-MAD choosing the steps, 9 runs (144 to 148 atoms): 84 to 941 s each on 16 vCPUs (AMD EPYC, Intel Xeon).", "r²SCAN+rVV10 single point in our DFT code, with a search for lower electronic states, 11 runs (144 to 146 atoms): 322 to 1,388 s each on 16 vCPUs (AMD EPYC, AMD EPYC 9755, Intel Xeon).", "search for the step's paths with the learned potential PET-MAD and D3(BJ) (146 atoms): 548 s on 16 vCPUs (AMD EPYC).", "r²SCAN+rVV10 search for saddles and their ends in our DFT code, with the learned potential PET-MAD choosing the steps (146 atoms): 7,675 s on 16 vCPUs (Intel Xeon).", "r²SCAN+rVV10 relaxation of a molecule in our DFT code, with the learned potential PET-MAD choosing the steps (2 atoms): 103 s on 8 vCPUs (Intel Xeon).", "r²SCAN+rVV10 single point of a molecule in our DFT code, with a search for lower electronic states (2 atoms): 47 s on 8 vCPUs (Intel Xeon).", "rev-vdW-DF2 single point of a molecule in our DFT code, with a search for lower electronic states (2 atoms): 11 s on 8 vCPUs (AMD EPYC 9755).", "RPBE single point of a molecule in our DFT code, with a search for lower electronic states (2 atoms): 6 s on 8 vCPUs (AMD EPYC 9755).", "HSE06-D3(BJ) single point of a molecule in our DFT code, with a search for lower electronic states (2 atoms): 11 s on 8 vCPUs (AMD EPYC 9755).", "rev-vdW-DF2 single point in our DFT code, with a search for lower electronic states (146 atoms): 169 s on 16 vCPUs (AMD EPYC).", "RPBE single point in our DFT code, with a search for lower electronic states (146 atoms): 158 s on 16 vCPUs (AMD EPYC).", "a run of our DFT code that needed more memory, 2 runs (144 to 146 atoms): 622 to 687 s each on 16 vCPUs (AMD EPYC).", "HSE06-D3(BJ) single point in our DFT code, with a search for lower electronic states (146 atoms): 1,052 s on 32 vCPUs (Intel Xeon).", "rev-vdW-DF2 single points on 3 structures in our DFT code, with a search for lower electronic states (146 atoms): 1,104 s on 16 vCPUs (AMD EPYC 9755).", "RPBE single points on 3 structures in our DFT code, with a search for lower electronic states (146 atoms): 400 s on 16 vCPUs (AMD EPYC).", "HSE06-D3(BJ) single points on 3 structures in our DFT code, with a search for lower electronic states (146 atoms): 2,309 s on 32 vCPUs (AMD EPYC).", "r²SCAN+rVV10 force constants by finite differences in our DFT code, 4 runs (144 to 146 atoms): 890 to 2,096 s each on 16 vCPUs (AMD EPYC, Intel Xeon).", "r²SCAN+rVV10 force constants by finite differences in our DFT code (2 atoms): 34 s on 8 vCPUs (AMD EPYC 9755)."]}